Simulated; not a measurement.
{"formula": "La2Pd2Pt4P", "space_group": "I4/mmm", "property": "Bader charges", "method": {"name": "r²SCAN, with Bader's analysis of the density", "program": "our DFT code", "known_error": "In our tests on over 100 crystals, our DFT code's and VASP's mean charges of an element differed by 0.01 e in the median, and by about 0.3 e at most, in perchlorates, where our DFT code's match a calculation with all the electrons."}, "notes": ["A Bader charge is not an oxidation state: in a salt it's usually smaller, and in an alloy it also counts how the atoms share the space.", "Our own script averages the atoms' charges, and gives any maximum of the density on a bond between two like atoms of a non-metal or metalloid to those atoms.", "Electrons between the atoms, as in an electride, count as an atom's unless the density has a maximum there.", "The values leave out spin–orbit coupling."], "values": {"mean_charges_e": {"La": 1.67, "Pd": -0.3, "Pt": -0.71, "P": 0.11}, "mean_basin_volumes_Å3": {"La": 18.8, "Pd": 17.9, "Pt": 21.0, "P": 12.3}}, "structure": {"cell": {"a": 6.246, "c": 8.698}, "sites": [["La", "4d", 0, 0.5, 0.25], ["Pd", "4e", 0, 0, 0.2731], ["Pt", "8h", 0.2666, 0.2666, 0], ["P", "2a", 0, 0, 0]], "relaxed_in": "r²SCAN", "starting_structure": "a calculated one from the Alexandria database"}, "ground_state": {"method": "r²SCAN", "program": "our DFT code", "energy_above_hull_meV_per_atom": 90, "magnetic_order": "none"}, "run_times": {"this_property": ["Our DFT code, r²SCAN single point with Bader charges (9 atoms, 8×8×8 k-mesh): 28 s on 4 vCPUs (AMD EPYC)."]}}